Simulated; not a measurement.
{"formula": "YBi2O4Cl", "space_group": "P4/mmm", "property": "phonon spectrum", "method": {"name": "harmonic phonons by finite displacements in r²SCAN", "program": "The DFT code for the forces and phonopy 4.13 for the interpolation, with our own scripts for the force constants and sums", "known_error": "In our tests of r²SCAN on insulators without moments, the highest optical frequency at Γ, without any longitudinal shift, was typically 1.3% from the measured one (91 crystals) and the entropy at 298 K 1.2% (62), with nine in ten within about 6 and 4%, but one soft polar mode was 30% too low."}, "notes": ["The force constants are from frozen waves at 7 distinct wavevectors, on a superlattice that is at least 10 Å across.", "The LO–TO splitting is from Born charges and ε∞ found by perturbation theory with r²SCAN.", "The optical frequencies at Γ are without the shift of the longitudinal modes.", "The sums over the modes are given whether or not the crystal survives to each temperature, and leave out anharmonicity and thermal expansion.", "An instability between the calculated wavevectors could be missed, as could a weak one to a uniform strain.", "The Debye temperature is that of a Debye spectrum with the same mean frequency, and can lie far from the usual one, which rests on the sound waves.", "The dispersion's lines are in the reciprocal axes of the conventional cell, and run from Γ up to the wave that doubles the primitive cell. A point with * is interpolated, which is least sure for the lowest branches, and can make a real mode imaginary. At ζ = 0 the longitudinal modes have their shift for that direction.", "The vibrations are calculated without spin–orbit coupling, which can shift them with such heavy atoms.", "The remaining notes are on the crystal's structure and ground state.", "The gap in r²SCAN is typically 20 to 30% too narrow, by our tests.", "With spin–orbit coupling a gap in r²SCAN is usually too narrow, so it needn't be nearer the real one than the gap without."], "values": {"has_imaginary_modes": false, "highest_frequency_cm-1": 591, "optical_frequencies_at_gamma_cm-1": [57, 57, 94, 94, 110, 125, 134, 134, 242, 278, 278, 285, 285, 316, 432, 435, 468, 468, 470, 470, 549], "highest_longitudinal_frequency_at_gamma_cm-1": 554, "frequencies_at_zone_boundary_cm-1": {"Z": [22, 22, 46, 54, 54, 94, 94, 108, 133, 133, 169, 243, 279, 279, 284, 284, 316, 432, 468, 468, 470, 470, 547, 548], "X": [69, 71, 83, 98, 101, 108, 109, 128, 139, 148, 200, 219, 256, 380, 384, 391, 397, 404, 404, 428, 453, 494, 501, 529], "R": [70, 70, 93, 94, 102, 106, 109, 127, 139, 139, 203, 218, 257, 380, 385, 392, 398, 404, 404, 427, 452, 499, 500, 526], "M": [109, 109, 114, 114, 129, 129, 131, 137, 137, 154, 193, 222, 225, 225, 260, 265, 289, 289, 392, 392, 475, 544, 561, 591], "A": [110, 110, 116, 122, 123, 127, 127, 137, 137, 154, 193, 222, 225, 225, 260, 264, 290, 290, 392, 392, 477, 542, 570, 583]}, "dispersion_cm-1": {"(ζ, 0, 0)": {"ζ = 0": [0, 0, 0, 57, 57, 94, 110, 120, 125, 134, 137, 242, 278, 278, 285, 316, 428, 432, 435, 468, 468, 470, 549, 554], "ζ = 1/8*": [19, 34, 52, 61, 71, 95, 108, 119, 124, 135, 154, 229, 289, 290, 294, 321, 426, 426, 428, 465, 467, 475, 541, 555], "ζ = 1/4*": [45, 58, 67, 90, 94, 99, 106, 117, 131, 137, 184, 213, 280, 319, 320, 347, 411, 416, 431, 454, 459, 486, 527, 547], "ζ = 3/8*": [69, 69, 69, 99, 102, 105, 108, 125, 138, 141, 203, 209, 264, 356, 360, 370, 400, 408, 433, 443, 443, 492, 511, 535], "ζ = 1/2": [69, 71, 83, 98, 101, 108, 109, 128, 139, 148, 200, 219, 256, 380, 384, 391, 397, 404, 404, 428, 453, 494, 501, 529]}, "(ζ, ζ, 0)": {"ζ = 0": [0, 0, 0, 57, 57, 94, 110, 120, 125, 134, 137, 242, 278, 278, 285, 316, 428, 432, 435, 468, 468, 470, 549, 554], "ζ = 1/8*": [28, 36, 73, 73, 75, 100, 108, 114, 126, 151, 155, 224, 260, 277, 312, 332, 419, 422, 438, 454, 461, 489, 536, 560], "ζ = 1/4*": [67, 70, 91, 100, 107, 108, 110, 111, 131, 185, 189, 202, 231, 263, 290, 342, 379, 402, 435, 438, 443, 527, 528, 569], "ζ = 3/8*": [98, 99, 109, 109, 116, 122, 123, 123, 130, 177, 215, 216, 218, 244, 259, 308, 308, 325, 406, 413, 465, 537, 554, 583], "ζ = 1/2": [109, 109, 114, 114, 129, 129, 131, 137, 137, 154, 193, 222, 225, 225, 260, 265, 289, 289, 392, 392, 475, 544, 561, 591]}, "(0, 0, ζ)": {"ζ = 0": [0, 0, 0, 57, 57, 94, 94, 125, 134, 134, 163, 243, 278, 278, 285, 285, 316, 432, 468, 468, 470, 470, 546, 549], "ζ = 1/8*": [8, 8, 16, 57, 57, 94, 94, 123, 134, 134, 165, 243, 278, 278, 285, 285, 316, 432, 468, 468, 470, 470, 546, 549], "ζ = 1/4*": [15, 15, 30, 56, 56, 94, 94, 117, 134, 134, 167, 243, 278, 278, 285, 285, 316, 432, 468, 468, 470, 470, 546, 549], "ζ = 3/8*": [20, 20, 41, 55, 55, 94, 94, 111, 133, 133, 169, 243, 279, 279, 284, 284, 316, 432, 468, 468, 470, 470, 547, 548], "ζ = 1/2": [22, 22, 46, 54, 54, 94, 94, 108, 133, 133, 169, 243, 279, 279, 284, 284, 316, 432, 468, 468, 470, 470, 547, 548]}}, "density_of_states": {"bin_width_cm-1": 40, "percent_of_modes": [1, 7, 22, 10, 5, 7, 5, 6, 5, 4, 9, 6, 3, 7, 2]}, "mean_frequency_cm-1": 264, "mean_frequency_by_element_cm-1": {"Y": 179, "Bi": 115, "O": 396, "Cl": 116}, "debye_temperature_of_the_mean_frequency_K": 506, "widest_gap_cm-1": 0, "zero_point_energy_meV_per_atom": 49.0, "vibrational_free_energy_meV_per_atom": {"50 K": 49, "100 K": 46, "200 K": 31, "298 K": 8, "600 K": -102, "1000 K": -307}, "vibrational_entropy_J_per_K_mol_atoms": {"50 K": 2.7, "100 K": 8.5, "200 K": 18.7, "298 K": 26.6, "600 K": 42.5, "1000 K": 54.9}, "isochoric_heat_capacity_J_per_K_mol_atoms": {"50 K": 5.5, "100 K": 11.3, "200 K": 18.1, "298 K": 21.2, "600 K": 23.9, "1000 K": 24.5}, "isochoric_specific_heat_at_298_K_J_per_g_K": 0.279, "mean_on_site_force_constant_N_per_m": {"Y": 192, "Bi": 222, "O": 159, "Cl": 31}, "rms_displacement_along_one_axis_at_298_K_Å": {"Y": 0.076, "Bi": 0.075, "O": 0.084, "Cl": 0.131}, "rms_displacement_along_one_axis_at_0_K_Å": {"Y": 0.036, "Bi": 0.03, "O": 0.056, "Cl": 0.065}, "rms_displacement_by_axis_at_298_K_Å": {"Y": {"c": 0.088, "perpendicular to c": 0.07}, "Bi": {"c": 0.077, "perpendicular to c": 0.074}, "O": {"c": 0.095, "perpendicular to c": 0.079}, "Cl": {"c": 0.137, "perpendicular to c": 0.129}}}, "structure": {"cell": {"a": 3.86, "c": 8.981}, "sites": [["Y", "1a", 0, 0, 0], ["Bi", "2h", 0.5, 0.5, 0.2773], ["O", "4i", 0, 0.5, 0.1538], ["Cl", "1b", 0, 0, 0.5]], "relaxed_in": "r²SCAN", "starting_structure": "a measured one from the Crystallography Open Database"}, "ground_state": {"method": "r²SCAN", "program": "dft", "energy_above_hull_meV_per_atom": 0, "magnetic_order": "none"}, "notes_on_the_results": {"notes": ["The zone's boundary is listed only where a wave doubles the cell. The softest mode there has 77% of its kinetic energy on Bi and 14% on Y, and moves the atoms mostly perpendicular to c.", "The spectrum has no gap wider than 6 cm⁻¹."]}, "run_times": {"this_property": ["r²SCAN single point, 9 runs (8 atoms, 256 k-points): 11 to 34 s each on 4 vCPUs (AMD EPYC), summing to 3.8 min.", "r²SCAN single point, 24 runs: from 14 s (16 atoms, 128 k-points) to 49 s (32 atoms, 64 k-points) on 16 vCPUs (AMD EPYC), summing to 10 min.", "r²SCAN DFPT permittivity and Born charges with their ground state (8 atoms, 100 k-points, further k-points of its own for the field's response): 29 s on 4 vCPUs (AMD EPYC).", "phonopy, phonon spectrum and thermal properties from given force constants (8 atoms): 2 s on 4 vCPUs (AMD EPYC).", "phonopy, phonon density of states from given force constants (8 atoms): 2 s on 4 vCPUs (AMD EPYC).", "phonopy, phonon dispersion from given force constants (8 atoms): 2 s on 4 vCPUs (AMD EPYC).", "Together these used 3.0 vCPU-hours."]}}